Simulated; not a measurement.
{"formula": "Tl3Sc2USe6", "space_group": "C2/m", "property": "effective masses", "method": {"name": "r²SCAN+rVV10 without spin–orbit coupling or phonons, as the bare bands' conductivity masses, averaged over each edge's carriers at 300 K", "program": "The DFT code and BoltzTraP2 26.3.1", "known_error": "We have no test on magnets or on bands as narrow as its holes', whose masses depend strongly on the functional, and whose real carriers often hop as small polarons."}, "notes": ["A carrier's mass is the harmonic mean over directions.", "The distance to the next band is the least at one k-point, among the states within 0.1 eV of the edge.", "The masses are averaged over magnetic domains.", "The moments are held in their order, which a real crystal may have lost at 300 K. Another order, even of nearly the same energy, can halve or double a heavy mass.", "In reality an actinide's 5f bands are much changed by spin–orbit coupling and by correlation, which are left out, so the figures for any edge that is made of them are only a rough guide.", "The remaining notes are on the crystal's structure and ground state.", "A partly filled 5f shell has several states in r²SCAN, and a calculation can end in one that is up to 0.1 eV per atom above the lowest, with another gap and another ranking of the magnetic orders.", "The ground state's moments on uranium are the spins alone, without the orbital moments that spin–orbit coupling brings. The real moments on uranium, and their order, may be quite different, or they may vanish.", "r²SCAN puts the filled 5f levels of uranium too high and the empty ones too low, so the real gap may be much wider than r²SCAN's.", "With spin–orbit coupling a gap in r²SCAN+rVV10 is usually too narrow, so it needn't be nearer the real one than the gap without.", "r²SCAN+rVV10 can choose the wrong magnetic order, or give one to a crystal that really has none."], "caution": "Some of these results are doubtful; see the notes after them.", "values": {"electron_mass_mₑ": 1.3, "electron_masses_by_direction_mₑ": {"along b": 0.82, "at 2° from a": 0.95, "at 2° from the normal to the ab plane": 11}, "electron_density_of_states_mass_mₑ": 2.2, "effective_density_of_conduction_states_at_300_K_per_cm3": 8.4e+19, "distance_to_the_next_conduction_band_of_its_spin_eV": 0.01, "hole_mass_mₑ": 13, "hole_masses_by_direction_mₑ": {"at 3° from the normal to the bc plane": 9.4, "along b": 11, "at 3° from c": 28}, "hole_density_of_states_mass_mₑ": 12, "effective_density_of_valence_states_at_300_K_per_cm3": 1.1e+21, "distance_to_the_next_valence_band_of_its_spin_eV": 0.0}, "structure": {"cell": {"a": 6.99, "b": 12.079, "c": 8.049, "beta": 106.78}, "sites": [["Tl", "2a", 0, 0, 0], ["Tl", "4g", 0, 0.3385, 0], ["Sc", "4h", 0, 0.167, 0.5], ["U", "2d", 0, 0.5, 0.5], ["Se", "4i", 0.2138, 0, 0.6975], ["Se", "8j", 0.2432, 0.3241, 0.7022]], "relaxed_in": "r²SCAN+rVV10", "starting_structure": "a calculated one from the Alexandria database"}, "ground_state": {"method": "r²SCAN+rVV10", "program": "dft", "energy_above_hull_meV_per_atom": 15, "magnetic_order": "antiferromagnetic"}, "notes_on_the_results": {"notes": ["HSE06 puts a band edge in another valley, so the masses may differ from these.", "The gap of these bands, 0.57 eV, is well under HSE06's, 1.25, so their edges may be other states than the real ones, or have other shapes.", "The magnetic cell is twice as large as the crystal's primitive cell. That folds the bands, so the next band can be the same one, brought from another wavevector.", "The remaining notes are on the crystal's structure and ground state.", "The ground state's band edges weren't searched for again with spin–orbit coupling, so its gap with that may be too wide."]}, "run_times": {"this_property": ["r²SCAN+rVV10 single point with band energies, 5 runs (24 atoms, 64 k-points, spin-polarised): from 3.1 min (bands at 46 k-points) to 9.2 min (bands at 320 k-points) on 16 vCPUs (Intel Xeon), summing to 27 min.", "BoltzTraP2, band interpolation and Boltzmann transport (24 atoms, 26 bands, 570 irreducible k-points): 10 s on 4 vCPUs (AMD EPYC).", "Together these used 7.3 vCPU-hours."]}}